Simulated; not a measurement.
{"material": "amorphous SiO₂/largely crystalline HfO₂ with an oxide layer of 50% Sm and 50% Te", "family": "dipole layers between amorphous silica and largely crystalline hafnia", "design": {"dopant": "Sm", "codopant": "Te", "share": 50}, "added_cations_1e14_per_cm2": {"Sm": 3.63, "Te": 3.63}, "method": "Learned potentials made this structure. NEP89 quenched the two films, and PET-MAD relaxed them, and then, with every mass set to 25 u, melted the middle of the stack at 5000 K, held it at 3200 K for 4.5 ps, cooled it to 1400 K in 9 ps and then to 100 K, and relaxed it. r²SCAN in our DFT code at 500 eV (PAW, Γ point, dipole correction) then relaxed it for up to 12 steps, towards 0.12 eV/Å. Atoms tagged 0 stayed where the potentials put them, and those tagged 2 moved as one body. The undoped stacks' and crystalline oxides' values were calculated beforehand in our DFT code, with the same PAW files. A threshold shift is the vacuum step of a blank, which is the same stack with a layer of HfO₂, less this stack's. The learned potential is poor for open 4f shells, so it melted Y in place of Sm, and only the DFT relaxation tells the two apart. There Sm is trivalent, with its 4f electrons held in the core, so their levels are left out of the gap.", "check_against_measurements": "This method missed its check: for six elements, differences between mean shifts were 0.32 V off, where 0.25 was allowed and predicting no change gives 0.44. That supports a large change's direction, and not its size. The other quantities are unchecked. No measured shift was compared for Sm. No measured shift was compared for Te.", "limits": "There is no silicon channel, gate metal or fixed charge, and the layer was put at the interface by hand. The potentials have no explicit long-range electrostatics. PET-MAD's energies favour large dipoles more than r²SCAN's do, so it probably exaggerates differences between layers. The slab's free faces can set its gap. The melt's height is fixed by an assumed volume for each oxide, which the added thickness mostly repeats.", "note": "This is one small glass. Its step scatters from glass to glass by 0.6 to 1.2 V, depending on the layer, so only the mean of many is a prediction. A state's shares are as our DFT code divides it among the atoms, and another division would give other shares.", "caution": "Some of these results are doubtful; see the notes after them.", "zero_of_the_shifts": "The blank only adds HfO₂ to HfO₂, which should shift nothing, yet its vacuum step lies 0.26 ± 0.05 V from that of the stack with no layer, for an unknown cause. So the zero of these shifts is unsure by about that much, and those from the blank were mostly more negative than the measured ones.", "threshold_shift_of_all_cells_V": {"mean": -0.492, "standard_error": 0.078, "cells": 128, "mean_from_the_stack_with_no_layer": -0.228}, "r2SCAN": {"vacuum_step_hafnia_less_silica_eV": -1.543, "slab_gap_eV": 3.82, "highest_filled_state_shares": {"O": 0.81, "Si": 0.03, "Hf": 0.0, "Sm": 0.0, "Te": 0.15}, "lowest_empty_state_shares": {"O": 0.45, "Si": 0.01, "Hf": 0.13, "Sm": 0.02, "Te": 0.4}, "threshold_shift_V": 0.115, "largest_force_left_eV_per_angstrom": 0.056, "dopants": {"Sm": {"effective_coordination_number": 5.53, "oxygen_bond_angstrom": 2.333, "share_of_its_oxygens_on_Si": 0.65, "share_of_its_oxygens_on_Hf": 0.24}, "Te": {"effective_coordination_number": 3.05, "oxygen_bond_angstrom": 1.897, "share_of_its_oxygens_on_Si": 0.25, "share_of_its_oxygens_on_Hf": 0.42}}, "Si_O_Si_bridges": 41, "oxygens_on_one_Si": 14, "O_O_bonds": 0}, "structure_from_the_learned_potentials": {"cell_angstrom": [10.5, 10.5, 30.0], "elements": "O Si Si Si O O O Si O O O Si Si O Si O Si Si Si O Si O O Si O O O Si Si O O O O O Si O O Si O O Si O O O O Si O O Si O O O O Si O Si O O O Si Si O O Si O O O O O O O O O O O O O O O Hf O O O Hf O O O Hf O O Hf O Hf O O O O Hf O O O Hf O O Hf O O Hf Hf Hf O O O Hf O Hf O O O O O Hf Hf Hf Hf O O O Hf Hf O O Hf O O O Hf Hf Hf O Hf O O O O O O O Sm Sm Sm O O O Te O Te O O O O Te Te O Sm O", "tags": "0011110000011011100100011010011000111010011111001101010011111000110111101221211111121212122121112112222112212112212122121212211112221222112122211111111111111111111111", "positions_angstrom": [[3.377, 3.662, 6.174], [4.443, 4.417, 7.158], [7.231, 6.599, 9.352], [3.576, 0.846, 12.934], [10.157, 6.368, 11.765], [6.163, 6.805, 15.855], [4.053, 10.207, 8.623], [3.452, 9.07, 7.62], [10.32, 10.194, 5.988], [0.429, 7.787, 7.271], [9.6, 4.135, 7.486], [3.64, 7.165, 11.348], [4.682, 9.963, 10.192], [0.727, 4.237, 5.53], [4.477, 4.802, 12.827], [3.951, 0.224, 11.437], [1.917, 10.387, 15.466], [1.226, 7.245, 8.619], [0.24, 4.218, 8.604], [6.109, 4.496, 13.14], [5.361, 7.169, 7.102], [0.87, 9.965, 8.443], [9.397, 2.346, 5.497], [9.785, 7.734, 10.865], [0.894, 1.259, 10.203], [4.699, 8.564, 6.716], [7.949, 2.148, 10.822], [9.644, 3.925, 5.899], [10.428, 0.563, 9.118], [2.28, 7.633, 12.154], [8.998, 0.066, 9.78], [4.219, 6.012, 7.035], [7.773, 5.666, 8.13], [6.551, 6.678, 6.11], [1.369, 2.319, 11.33], [4.43, 3.967, 11.384], [9.853, 3.878, 9.905], [0.819, 9.331, 6.943], [2.966, 10.41, 14.176], [2.749, 7.837, 8.458], [1.814, 3.294, 6.377], [8.46, 7.501, 9.912], [2.296, 1.786, 12.52], [0.392, 10.246, 14.998], [7.72, 6.493, 13.298], [8.596, 2.059, 15.879], [6.019, 4.172, 6.766], [0.948, 5.666, 8.716], [7.713, 0.466, 10.722], [6.266, 10.468, 10.085], [9.992, 1.498, 7.864], [9.69, 8.941, 11.854], [1.41, 1.772, 5.967], [3.465, 4.358, 10.148], [2.364, 9.515, 6.492], [7.235, 5.285, 6.62], [4.602, 6.411, 12.422], [2.064, 3.572, 10.532], [0.573, 7.895, 9.918], [9.159, 3.217, 11.182], [7.236, 5.417, 12.248], [4.112, 3.984, 8.683], [5.928, 7.349, 8.63], [10.37, 1.303, 6.283], [6.804, 5.759, 10.707], [10.435, 2.696, 12.052], [1.483, 3.366, 7.975], [7.626, 0.185, 12.307], [4.442, 8.399, 10.658], [8.334, 4.173, 12.19], [3.224, 5.972, 10.286], [8.346, 4.826, 5.504], [3.544, 6.315, 18.961], [3.531, 5.341, 22.686], [0.03, 0.09, 22.682], [7.264, 9.466, 18.712], [7.029, 7.868, 22.495], [10.273, 9.384, 18.374], [1.716, 6.675, 20.832], [3.524, 7.822, 20.377], [5.06, 3.85, 20.28], [1.783, 1.379, 20.894], [6.979, 6.794, 18.856], [0.031, 3.867, 24.071], [5.443, 9.434, 16.763], [8.779, 2.573, 24.442], [8.94, 6.211, 16.954], [1.78, 1.203, 22.965], [3.51, 0.718, 18.967], [5.279, 7.825, 24.451], [3.531, 3.865, 24.068], [5.071, 9.077, 19.904], [5.282, 1.202, 22.965], [0.243, 6.835, 18.725], [0.202, 1.357, 18.847], [10.139, 4.999, 14.601], [3.529, 2.614, 22.482], [8.782, 0.33, 18.951], [5.234, 1.411, 20.894], [1.784, 5.013, 24.502], [3.53, 0.087, 22.679], [8.78, 6.459, 22.982], [1.779, 2.573, 24.436], [1.345, 5.02, 16.95], [1.706, 5.267, 19.049], [8.78, 10.27, 24.499], [0.031, 5.343, 22.69], [7.06, 8.21, 20.28], [0.029, 9.122, 24.078], [1.7, 0.055, 18.3], [5.294, 4.52, 17.313], [5.28, 2.572, 24.437], [0.023, 2.618, 22.484], [8.837, 5.717, 18.882], [5.281, 5.012, 24.501], [0.081, 8.179, 20.268], [0.021, 7.869, 22.496], [8.778, 7.826, 24.457], [1.962, 9.196, 16.677], [7.029, 2.616, 22.483], [1.957, 9.071, 19.836], [8.78, 1.206, 22.968], [6.82, 2.709, 20.417], [5.282, 6.454, 22.979], [7.032, 3.865, 24.07], [8.81, 1.765, 20.711], [5.323, 6.7, 20.869], [5.144, 1.708, 17.13], [5.476, 0.072, 18.428], [3.53, 9.121, 24.074], [7.032, 5.341, 22.687], [1.781, 10.268, 24.496], [0.231, 2.655, 20.39], [5.279, 10.268, 24.497], [1.778, 7.826, 24.449], [8.782, 5.014, 24.503], [5.486, 5.428, 19.109], [3.491, 2.4, 20.286], [7.03, 9.12, 24.077], [1.944, 3.885, 20.502], [1.78, 6.455, 22.979], [7.031, 0.088, 22.682], [3.528, 7.866, 22.494], [8.857, 6.778, 20.687], [9.901, 2.964, 16.395], [3.404, 4.5, 13.914], [8.479, 0.965, 17.033], [4.906, 1.552, 13.482], [6.912, 2.196, 13.334], [9.255, 9.773, 13.722], [10.321, 8.028, 16.58], [2.123, 1.141, 16.514], [7.416, 4.33, 19.37], [8.636, 1.318, 14.427], [0.83, 3.871, 15.532], [8.239, 8.725, 15.507], [4.074, 3.16, 16.748], [3.08, 3.404, 18.405], [10.26, 4.304, 19.302], [8.902, 9.355, 20.576], [6.936, 1.386, 19.002], [6.308, 8.561, 15.326], [1.014, 6.429, 13.135], [7.464, 3.198, 15.448], [7.818, 5.418, 15.28], [0.298, 7.685, 14.313]]}, "structure_after_r2SCAN": {"cell_angstrom": [10.5, 10.5, 30.0], "elements": "O Si Si Si O O O Si O O O Si Si O Si O Si Si Si O Si O O Si O O O Si Si O O O O O Si O O Si O O Si O O O O Si O O Si O O O O Si O Si O O O Si Si O O Si O O O O O O O O O O O O O O O Hf O O O Hf O O O Hf O O Hf O Hf O O O O Hf O O O Hf O O Hf O O Hf Hf Hf O O O Hf O Hf O O O O O Hf Hf Hf Hf O O O Hf Hf O O Hf O O O Hf Hf Hf O Hf O O O O O O O Sm Sm Sm O O O Te O Te O O O O Te Te O Sm O", "tags": "0011110000011011100100011010011000111010011111001101010011111000110111101221211111121212122121112112222112212112212122121212211112221222112122211111111111111111111111", "positions_angstrom": [[3.377, 3.662, 6.174], [4.443, 4.417, 7.158], [7.224, 6.607, 9.33], [3.668, 0.917, 12.815], [10.114, 6.386, 11.667], [6.235, 6.908, 15.776], [4.053, 10.207, 8.623], [3.452, 9.07, 7.62], [10.32, 10.194, 5.988], [0.429, 7.787, 7.271], [9.6, 4.135, 7.486], [3.699, 7.241, 11.259], [4.755, 10.009, 10.132], [0.727, 4.237, 5.53], [4.499, 4.89, 12.802], [4.048, 0.341, 11.326], [2.243, 10.378, 15.312], [1.226, 7.245, 8.619], [0.24, 4.218, 8.604], [6.12, 4.589, 13.13], [5.361, 7.169, 7.102], [0.87, 9.965, 8.443], [9.397, 2.346, 5.497], [9.754, 7.753, 10.79], [0.872, 1.286, 10.209], [4.699, 8.564, 6.716], [8.037, 2.148, 10.863], [9.644, 3.925, 5.899], [10.428, 0.563, 9.118], [2.324, 7.757, 11.959], [8.997, 0.073, 9.737], [4.219, 6.012, 7.035], [7.773, 5.666, 8.13], [6.551, 6.678, 6.11], [1.399, 2.364, 11.297], [4.435, 4.014, 11.392], [9.84, 3.915, 9.893], [0.819, 9.331, 6.943], [3.168, 10.338, 13.958], [2.749, 7.837, 8.458], [1.814, 3.294, 6.377], [8.426, 7.547, 9.855], [2.331, 1.806, 12.47], [0.687, 10.133, 14.991], [7.746, 6.578, 13.22], [8.944, 2.153, 15.62], [6.019, 4.172, 6.766], [0.948, 5.666, 8.716], [7.742, 0.467, 10.698], [6.32, 10.526, 9.992], [9.992, 1.498, 7.864], [9.688, 9.004, 11.711], [1.41, 1.772, 5.967], [3.49, 4.396, 10.136], [2.364, 9.515, 6.492], [7.235, 5.285, 6.62], [4.612, 6.485, 12.38], [2.086, 3.613, 10.498], [0.559, 7.913, 9.881], [9.206, 3.266, 11.194], [7.248, 5.474, 12.214], [4.112, 3.984, 8.683], [5.928, 7.349, 8.63], [10.37, 1.303, 6.283], [6.803, 5.764, 10.676], [10.511, 2.814, 12.042], [1.483, 3.366, 7.975], [7.595, 0.153, 12.27], [4.562, 8.457, 10.624], [8.337, 4.216, 12.174], [3.292, 6.011, 10.228], [8.346, 4.826, 5.504], [3.997, 6.429, 18.584], [3.998, 5.452, 22.315], [0.497, 0.201, 22.312], [7.679, 9.595, 18.396], [7.497, 7.979, 22.124], [10.735, 9.497, 18.147], [2.194, 6.754, 20.475], [3.977, 7.924, 20.018], [5.518, 3.964, 19.88], [2.237, 1.48, 20.513], [7.429, 6.908, 18.534], [0.498, 3.978, 23.7], [5.714, 9.554, 16.537], [9.246, 2.684, 24.072], [9.308, 6.255, 16.698], [2.247, 1.315, 22.594], [3.951, 0.845, 18.664], [5.747, 7.937, 24.08], [3.998, 3.977, 23.697], [5.515, 9.195, 19.618], [5.749, 1.314, 22.594], [0.68, 6.935, 18.429], [0.618, 1.498, 18.492], [10.517, 5.07, 14.322], [3.996, 2.726, 22.111], [9.222, 0.434, 18.622], [5.71, 1.518, 20.506], [2.251, 5.124, 24.131], [3.997, 0.199, 22.308], [9.248, 6.57, 22.612], [2.247, 2.684, 24.065], [1.681, 5.16, 16.629], [2.161, 5.379, 18.713], [9.248, 10.381, 24.128], [0.498, 5.454, 22.319], [7.486, 8.326, 19.945], [0.497, 9.234, 23.707], [2.128, 0.169, 18.074], [5.806, 4.595, 16.916], [5.748, 2.683, 24.066], [0.49, 2.729, 22.113], [9.288, 5.805, 18.608], [5.748, 5.123, 24.13], [0.514, 8.3, 19.954], [0.489, 7.981, 22.125], [9.245, 7.938, 24.086], [2.458, 9.236, 16.519], [7.496, 2.727, 22.112], [2.406, 9.177, 19.58], [9.247, 1.317, 22.597], [7.284, 2.824, 20.044], [5.75, 6.566, 22.608], [7.499, 3.976, 23.7], [9.259, 1.866, 20.365], [5.77, 6.788, 20.503], [5.542, 1.807, 16.826], [5.909, 0.213, 18.152], [3.998, 9.232, 23.703], [7.5, 5.452, 22.316], [2.249, 10.379, 24.125], [0.679, 2.762, 20.037], [5.746, 10.379, 24.126], [2.245, 7.938, 24.078], [9.249, 5.125, 24.132], [5.928, 5.553, 18.724], [3.953, 2.53, 19.919], [7.498, 9.232, 23.706], [2.411, 3.981, 20.138], [2.248, 6.567, 22.608], [7.498, 0.199, 22.312], [3.995, 7.977, 22.123], [9.31, 6.884, 20.38], [10.103, 3.221, 16.16], [3.426, 4.625, 13.908], [8.947, 0.955, 16.673], [4.904, 1.718, 13.425], [7.01, 2.239, 13.231], [9.447, 9.835, 13.649], [10.784, 8.029, 16.312], [2.458, 1.2, 16.253], [7.856, 4.438, 18.999], [9.062, 1.527, 14.125], [1.153, 3.93, 15.289], [8.327, 8.728, 15.31], [4.532, 3.261, 16.383], [3.548, 3.555, 18.02], [10.718, 4.422, 19.015], [9.316, 9.459, 20.263], [7.414, 1.55, 18.601], [6.436, 8.596, 15.09], [1.125, 6.407, 12.861], [7.653, 3.142, 15.306], [7.887, 5.443, 15.234], [0.517, 7.696, 14.03]]}, "notes_on_the_results": {"known_limit": "Where our DFT code holds a lanthanide's 4f shell in the core, it uses pslibrary's PAW files with an added f projector. That projector was set by agreement with VASP, so a repeat in VASP isn't wholly independent. "}, "run_times": ["melt and quench of 2 cells with the learned potential PET-MAD, 64 runs (166 atoms): 2,149 to 7,914 s each on 4 vCPUs (AMD EPYC, Intel Xeon).", "r²SCAN relaxation in our DFT code, 128 runs (166 atoms): 129 to 959 s each on 16 vCPUs (AMD EPYC, Intel Xeon).", "HSE06 single point in our DFT code, 4 runs (166 atoms): 522 to 1,186 s each on 16 vCPUs (AMD EPYC, Intel Xeon)."]}